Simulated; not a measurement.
{"series": "Loss of H from InHₙMe₃₋ₙ as a radical, in the gas", "what_changes": "the number of H ligands, n", "about": "These values are gathered from the members' own records, and the series may have further members that aren't given here. A pair of members is compared in the methods that have both. The methods disagree on it if two put it in opposite orders, each by more than any stated margin, and it's otherwise too close to tell if one is within that margin. Signs are counted likewise. A percentage is null where the mean size is within the margin. Agreement between methods doesn't show that they're right.", "quantities": [{"quantity": "the reaction's enthalpy at 298 K, in kJ/mol", "methods_and_checks": ["Single points, in Gaussian bases, on PBE0-D3(BJ) structures, with shared vibrational and spin–orbit terms. CCSD(T) is in a triple-zeta basis, with MP2's correction to quadruple zeta. A member may never have been made. The check that follows covers only the members that are marked as within it. On 36 measured main-group bond enthalpies (nearly all to H, halogens or alkyls, and none of them to Ga or In), ωB97M-V is off by a mean of 10 kJ/mol (3.1%), and passes the marks that were set beforehand."], "members": [{"member": "InHMe2", "ωB97M-V": 301.2, "PBE0-D3(BJ)": 285.1, "r²SCAN-D4": 285.5, "ωB97M(2)": 298.6, "CCSD(T)": 298.4}, {"member": "InH2Me", "ωB97M-V": 302.2, "PBE0-D3(BJ)": 286.6, "r²SCAN-D4": 287.4, "ωB97M(2)": 300.0, "CCSD(T)": 299.8}, {"member": "InH3", "ωB97M-V": 303.3, "PBE0-D3(BJ)": 288.2, "r²SCAN-D4": 289.4, "ωB97M(2)": 301.5, "CCSD(T)": 301.3}], "agreement": {"margin": 4.0, "all methods": {"on_each_member's_sign": {"agree": 3, "disagree": 0}, "on_each_pair's_order": {"agree": 0, "disagree": 0, "too_close_to_tell": 3}}, "PBE0-D3(BJ) against ωB97M-V": {"on_each_member's_sign": {"agree": 3, "disagree": 0}, "on_each_pair's_order": {"agree": 0, "disagree": 0, "too_close_to_tell": 3}, "mean_difference": -15.6, "mean_absolute_difference_as_percent_of_the_mean_size": 5.2, "mean_absolute_difference_in_changes_between_members_as_percent_of_their_mean_size": null}, "r²SCAN-D4 against ωB97M-V": {"on_each_member's_sign": {"agree": 3, "disagree": 0}, "on_each_pair's_order": {"agree": 0, "disagree": 0, "too_close_to_tell": 3}, "mean_difference": -14.8, "mean_absolute_difference_as_percent_of_the_mean_size": 4.9, "mean_absolute_difference_in_changes_between_members_as_percent_of_their_mean_size": null}, "ωB97M(2) against ωB97M-V": {"on_each_member's_sign": {"agree": 3, "disagree": 0}, "on_each_pair's_order": {"agree": 0, "disagree": 0, "too_close_to_tell": 3}, "mean_difference": -2.2, "mean_absolute_difference_as_percent_of_the_mean_size": 0.7, "mean_absolute_difference_in_changes_between_members_as_percent_of_their_mean_size": null}, "CCSD(T) against ωB97M-V": {"on_each_member's_sign": {"agree": 3, "disagree": 0}, "on_each_pair's_order": {"agree": 0, "disagree": 0, "too_close_to_tell": 3}, "mean_difference": -2.4, "mean_absolute_difference_as_percent_of_the_mean_size": 0.8, "mean_absolute_difference_in_changes_between_members_as_percent_of_their_mean_size": null}}}, {"quantity": "the length of the bond that breaks, in Å", "methods_and_checks": ["Relaxed in PBE0-D3(BJ), in the DFT code. On 33 measured gas-phase bond lengths, PBE0-D3(BJ) is off by a mean of 0.009 Å (0.5%), and passes the marks that were set beforehand."], "members": [{"member": "InHMe2", "PBE0-D3(BJ)": 1.738}, {"member": "InH2Me", "PBE0-D3(BJ)": 1.732}, {"member": "InH3", "PBE0-D3(BJ)": 1.725}]}]}